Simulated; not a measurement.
{"formula": "Sb16Se21S3", "space_group": "P-1", "property": "refractive index and optical absorption", "method": {"name": "r²SCAN+rVV10 by independent particles, moved to HSE06's gap, without excitons, local fields, phonons or spin–orbit coupling", "program": "dft", "known_error": "In our tests on 54 crystals with direct gaps over 1.2 eV, it missed the refractive index measured below the gap by 3% on average, while Abbe numbers were about a quarter too high, and absorption near the edge was often only half the measured."}, "notes": ["Local fields would lower the index and the absorption most for light polarised perpendicular to its chains. If p, d or f levels of Sb form a band edge, spin–orbit coupling mixes them, which can brighten a weak or forbidden transition, though not one that parity forbids, and can shrink the spread between polarisations.", "The onsets share the error of HSE06's gap. In our tests on 150 semiconductors to which it gave 1 to 4 eV, HSE06 missed the measured gap by 0.3 eV on average, and was up to about 1 eV too narrow in ionic ones.", "Coordinates of k are in the reciprocal axes of the conventional cell.", "The remaining notes are on the crystal's structure and ground state.", "Without spin–orbit coupling, a narrow gap in r²SCAN+rVV10 of a compound of Sb, Te, Hg or Tl can be too wide as well as too narrow."], "caution": "Some of these results are doubtful; see the notes after them.", "values": {"refractive_index_at_long_wavelengths": 3.79, "electronic_permittivity": 14.3, "refractive_index_at_589_nm": 5.14, "refractive_index_at_589_nm_by_polarisation": {"perpendicular to the ab plane": 4.25, "at 34° from b": 5.31, "at 55° from a": 5.76}, "birefringence_at_long_wavelengths": 0.632, "birefringence_at_589_nm": 1.502, "abbe_number": null, "onset_of_direct_absorption_at_1_per_μm_eV": 1.6, "onset_above_band_gap_eV": 0.13, "onset_of_direct_absorption_at_10_per_μm_eV": 1.92, "direct_absorption_at_589_nm_per_μm": 20, "efficiency_of_an_ideal_solar_cell_0.5_μm_thick_by_direct_absorption_percent": 27.8}, "structure": {"cell": {"a": 14.046, "b": 14.048, "c": 14.379, "alpha": 108.29, "beta": 108.12, "gamma": 111.15}, "sites": [["Sb", "2i", 0.0374, 0.3669, 0.0291], ["Sb", "2i", 0.1047, 0.6399, 0.361], ["Sb", "2i", 0.1174, 0.1548, 0.1432], ["Sb", "2i", 0.1166, 0.2883, 0.5305], ["Sb", "2i", 0.1318, 0.0984, 0.8561], ["Sb", "2i", 0.1358, 0.9582, 0.4696], ["Sb", "2i", 0.155, 0.6147, 0.6472], ["Sb", "2i", 0.2123, 0.8844, 0.9696], ["Sb", "2i", 0.2896, 0.6173, 0.032], ["Sb", "2i", 0.3429, 0.8817, 0.358], ["Sb", "2i", 0.3628, 0.3984, 0.1414], ["Sb", "2i", 0.3682, 0.5397, 0.5307], ["Sb", "2i", 0.3833, 0.2131, 0.4689], ["Sb", "2i", 0.3842, 0.3445, 0.8531], ["Sb", "2i", 0.4035, 0.8698, 0.6456], ["Sb", "2i", 0.4604, 0.133, 0.97], ["Se", "2i", 0.0305, 0.9, 0.054], ["Se", "2i", 0.053, 0.8621, 0.7908], ["Se", "2i", 0.0972, 0.1549, 0.6286], ["Se", "2i", 0.0987, 0.6536, 0.8735], ["Se", "2i", 0.1016, 0.4743, 0.447], ["Se", "2i", 0.1381, 0.4453, 0.7101], ["Se", "2i", 0.148, 0.7811, 0.5556], ["Se", "2i", 0.1538, 0.0962, 0.3726], ["Se", "2i", 0.1534, 0.6006, 0.1298], ["Se", "2i", 0.1952, 0.3899, 0.2097], ["Se", "2i", 0.2206, 0.3514, 0.9453], ["Se", "2i", 0.3025, 0.1098, 0.7896], ["Se", "2i", 0.3459, 0.8998, 0.871], ["Se", "2i", 0.3509, 0.4056, 0.6268], ["Se", "2i", 0.3623, 0.0532, 0.2909], ["Se", "2i", 0.3904, 0.6977, 0.7104], ["Se", "2i", 0.3989, 0.3458, 0.369], ["Se", "2i", 0.4028, 0.0328, 0.5559], ["Se", "2i", 0.4059, 0.8506, 0.1272], ["Se", "2i", 0.4451, 0.638, 0.2116], ["Se", "2i", 0.4721, 0.6016, 0.9486], ["S", "2i", 0.1203, 0.8086, 0.3025], ["S", "2i", 0.2683, 0.1525, 0.0448], ["S", "2i", 0.3462, 0.7323, 0.4548]], "relaxed_in": "r²SCAN+rVV10", "starting_structure": "an ordered model of a disordered alloy, made by putting other elements into a structure from the Materials Project or the Crystallography Open Database and relaxing it with the learned potential PET-OMat"}, "ground_state": {"method": "r²SCAN+rVV10", "program": "dft", "energy_above_hull_meV_per_atom": 2, "magnetic_order": "none"}, "notes_on_the_results": {"notes": ["Every transition is moved up by 0.31 eV, which makes the least direct gap 1.53 eV, as in HSE06. The band gap in HSE06 is 1.47 eV, and without phonons nothing is absorbed between the two.", "The transition across r²SCAN+rVV10's least direct gap, at a point near k = (0.22, −0.22, 0), is weak: its Kane energy 2|p|²/m is 0.15 eV, as a mean over polarisations. The first transition at that point whose mean Kane energy is 1 eV or more lies 0.11 eV higher.", "Some polarisation reaches 1 per μm at 1.58 eV, and at 1.76 eV all of them do, a spread of 0.18 eV. The first polarisation lies at 34° from b and the last at 56° from b, 90° apart.", "Up to 9 eV, the mean ε₂, smoothed, has a peak of 25 at 3.0 eV.", "Light of 589 nm lies above the direct gap, so the index there is the real part of a complex one, which we haven't tested and which can change fast with the wavelength. The mean index rises by 0.0363 from 656 to 486 nm, for an Abbe number of 114.2, which doesn't count, since the crystal absorbs at or near those wavelengths.", "Sunlight (AM1.5G) offers 29.9 mA/cm² above the band gap of 1.47 eV, of which a film 500 nm thick on a mirror, with no reflection at its front, absorbs 25.8 by direct transitions. With only the radiative loss of a perfect absorber with that gap, a film's efficiency would be 27.8%."]}, "run_times": {"this_property": ["HSE06 single point with band energies (80 atoms, 4 k-points, bands at 3 k-points): 5.3 min on 32 vCPUs (AMD EPYC).", "r²SCAN+rVV10 single point with independent-particle optics (80 atoms, 8 k-points, 389 empty bands): 3.0 h on 32 vCPUs (Intel Xeon).", "r²SCAN+rVV10 single point with independent-particle optics (80 atoms, 8 k-points, 1 k-point for the optics, 120 empty bands): 7.2 min on 16 vCPUs (AMD EPYC).", "Together these used 100 vCPU-hours."]}}